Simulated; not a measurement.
{"formula": "Cs3K(SeO3)2", "space_group": "P-3m1", "property": "Bader charges", "method": {"name": "r²SCAN, with Bader's analysis of the density", "program": "our DFT code", "known_error": "In our tests on over 100 crystals, our DFT code's and VASP's mean charges of an element differed by 0.01 e in the median, and by about 0.3 e at most, in perchlorates, where our DFT code's match a calculation with all the electrons."}, "notes": ["A Bader charge is not an oxidation state: in a salt it's usually smaller, and in an alloy it also counts how the atoms share the space.", "Our own script averages the atoms' charges, and gives any maximum of the density on a bond between two like atoms of a non-metal or metalloid to those atoms.", "The remaining notes are on the crystal's structure and ground state.", "The gap in r²SCAN is typically 20 to 30% too narrow, by our tests."], "structure": {"cell": {"a": 6.418, "c": 7.827}, "sites": [["Cs", "1a", 0, 0, 0], ["Cs", "2d", "1/3", "2/3", 0.3434], ["K", "1b", 0, 0, 0.5], ["Se", "2d", "1/3", "2/3", 0.8037], ["O", "6i", 0.1947, 0.8053, 0.7128]], "relaxed_in": "r²SCAN", "starting_structure": "a calculated one, made by putting other elements into a structure from the Materials Project or the Crystallography Open Database and relaxing it with the learned potential PET-OMat"}, "values": {"mean_charges_e": {"Cs": 0.86, "K": 0.88, "Se": 1.91, "O": -1.22}, "mean_basin_volumes_Å3": {"Cs": 36.7, "K": 19.1, "Se": 21.7, "O": 17.8}}, "ground_state": {"method": "r²SCAN", "program": "our DFT code", "energy_above_hull_meV_per_atom": 0, "magnetic_order": "none"}, "run_times": {"this_property": ["Our DFT code, r²SCAN single point with Bader charges (12 atoms, 144 k-points): 12 s on 4 vCPUs (AMD EPYC)."]}}